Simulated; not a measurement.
{"formula": "V3Cr3Ga2", "space_group": "R32", "property": "magnetic ground state among collinear orders", "method": {"name": "r²SCAN", "program": "dft", "known_error": "On metals of V to Ni other than oxides and halides in our tests, it told rightly whether a magnet has a net moment or is an antiferromagnet in 82 of 96, made strong magnets' net moments 14% too large on average, and gave moments to 13 of 22 that have no magnetic order. Its competing phases and elements may have used any of our builds. Put on one zero, their energies agreed within 0.13 meV per atom in nine of ten, but about one magnetic run in fifty ended in another state."}, "notes": ["The moments are spins alone, and a site's is that within a sphere whose radius is about 0.4 of its atom's shortest bond.", "Moments that are too large can reverse the polarisation's sign, as they do in iron.", "r²SCAN puts the magnetic metals Cr, Fe and Co too low in energy beside many of their compounds, so one that has been made can seem unstable, most of all where that element is among its competing phases.", "In our tests r²SCAN made most magnetic metals' net moments too large, a few by over half. A weak moment can be several times too large, and even a large one may not be real.", "r²SCAN's large moments on V made several metals' volumes over 5% too large in our tests."], "caution": "Some of these results are doubtful; see the notes after them.", "structure": {"cell": {"a": 6.796, "c": 8.357}, "sites": [["V", "9d", 0.7463, 0, 0], ["Cr", "9e", 0.2607, 0, 0.5], ["Ga", "6c", 0, 0, 0.2554]], "relaxed_in": "r²SCAN", "starting_structure": "a calculated one from the Open Quantum Materials Database"}, "values": {"magnetic_order": "ferrimagnetic", "kind_of_order_is_decided_in_this_method": true, "net_moment_μB_per_formula_unit": 1.54, "magnetisation_T": 0.16, "site_moments_μB": {"V": -1.74, "Cr": 2.47, "Ga": -0.05}, "spin_polarisation_at_fermi_level_percent": -13, "list_of_orders": [{"order": "the ground state's order (spins opposed in all of the Cr–V pairs at 2.41 Å, all at 2.89 Å and none of the Cr–Cr pairs at 2.91 Å)", "energy_meV_per_magnetic_atom": 0}, {"order": "spins opposed in all of the Cr–V pairs at 2.41 Å, 1/3 at 2.89 Å and 2/3 of the Cr–Cr pairs at 2.91 Å", "energy_meV_per_magnetic_atom": 52}, {"order": "spins opposed in 2/3 of the Cr–V pairs at 2.41 Å, 2/3 at 2.89 Å and none of the Cr–Cr pairs at 2.91 Å (0.7 to 1.4 μB on V and 1.8 to 2.2 μB on Cr)", "energy_meV_per_magnetic_atom": 152}]}, "ground_state": {"method": "r²SCAN", "program": "dft", "energy_above_hull_meV_per_atom": 42}, "notes_on_the_results": {"notes": ["By their coarse meshes of k-points, the list's energies can be several meV off.", "The polarisation is averaged over about 0.1 eV, and is negative since it favours the minority spin.", "Spins are opposed in all of the Cr–V pairs at 2.41 Å and in all at 2.89 Å.", "This is the lowest state found from 16 collinear starts. The list's distances and energies, per V or Cr atom, are from rougher runs with fewer k-points, on the structure relaxed from parallel spins. Some spins of a parallel start turned over by themselves, so there is no relaxed parallel state to compare with. The list leaves out further states, from +188 up."]}}